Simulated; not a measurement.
{"material": "amorphous Ga₀.₆Si₀.₄O₁.₇ on GaN", "family": "amorphous insulators on GaN and silicon carbide", "design": {"channel": "GaN", "host": "Ga", "guest": "Si", "share": 0.4, "nitrogen": 0}, "what": "one periodic stack of amorphous Ga₀.₆Si₀.₄O₁.₇ and GaN(0001), with two interfaces", "formula": "Ga148H18N120O89Si19", "method": "Quenched from the melt with the learned potential PET-MAD, and partly relaxed in r²SCAN with the channel's inner planes held. The barriers use this stack's line-up, HSE06 edges for the channel, and dielectric-dependent PBE0 edges for the vibrating glass. The channel is two mirrored halves, whose backs are capped with hydrogen and face each other across a gap.", "check_against_measurements": {"summary": "Barriers for holes were compared with 18 photoemission values from three groups, mostly of simple oxides on GaN. A change of insulator within one group's values was 0.63 eV off, against 1.03 eV for predicting no change, but among the metal oxides alone it was hardly better than predicting no change. Barriers for electrons failed the same check (1.6 eV off, no better than no change), and oxynitrides, the interface's own dipole and the other properties are unchecked.", "properties": {"barrier for holes": {"bar": "missed, with an error in a change of 0.63 eV, where 0.5 was allowed and predicting no change gives 1.03", "least_change_taken_as_resolved": "0.65 eV"}}, "failed": {"barrier for electrons": "an error in a change of 1.63 eV, against a bar of 0.50 and 1.60 for predicting no change"}}, "known_limit": "Against 12 measured cases on GaN and SiC, ten of this method's conduction edges were within about 0.8 eV, as often high as low. MgO's was about 3 eV too low, and that of an oxide of Al and Ti 1.5 eV too high. So a change in the barrier for electrons between insulators was no better than predicting none.", "caveats": ["By our own rule, a cell is partly crystallised if its cations' strongest Bragg peak is over half a perfect crystal's. Glassy ones have 0.15 to 0.4 of it, and some lie between.", "The hybrid's gaps of these glasses can miss those of real films by about 2 eV either way. Silica's is 9.9 eV against a measured 8.9 (Afanas'ev and Stesmans, 2000), and MgO's barriers on GaN are 2.3 eV for holes and 0.1 for electrons, against a measured 1.2 and 2.8 (Supardan and colleagues, 2019)."], "against_photoemission": "This very pair wasn't compared. In the check's Ga₂O₃ on GaN, the insulator's conduction edge over the channel's valence edge is 0.38 eV below one group's measured value, and the barrier for holes is within 0.1 eV of one group's measured value. This design may miss by another amount.", "quench_ps": 14.1, "partly_crystallised": false, "strongest_bragg_peak_of_the_cations": 0.203, "barriers_ev": {"electrons": 1.473, "holes": 1.759}, "r2scan_gap_at_one_k_point_ev": 1.939, "largest_force_left_ev_angstrom": 0.085, "structure_from_learned_potential": {"lattice_angstrom": [[9.567, 5.524, 0.0], [-9.567, 5.524, 0.0], [0.0, 0.0, 48.107]], "sites_fractional": [["Ga", 0.9888, 0.4848, 0.5841], ["Ga", 0.165, 0.8312, 0.582], ["Ga", 0.9999, 0.9959, 0.5828], ["Ga", 0.1677, 0.34, 0.5849], ["Ga", 0.3334, 0.6684, 0.5823], ["Ga", 0.329, 0.1659, 0.5831], ["Ga", 0.5027, 0.4975, 0.5825], ["Ga", 0.6659, 0.828, 0.5814], ["Ga", 0.4969, 0.0008, 0.5802], ["Ga", 0.6614, 0.3287, 0.5823], ["Ga", 0.8388, 0.6636, 0.5845], ["Ga", 0.8295, 0.1556, 0.5858], ["N", 0.1591, 0.6563, 0.5707], ["N", 0.3283, 0.9983, 0.5687], ["N", 0.1658, 0.1715, 0.571], ["N", 0.335, 0.5019, 0.5698], ["N", 0.4992, 0.8345, 0.5689], ["N", 0.4977, 0.3292, 0.5688], ["N", 0.6725, 0.6632, 0.5699], ["N", 0.8337, 0.9956, 0.5693], ["N", 0.6685, 0.1652, 0.5702], ["N", 0.8288, 0.4937, 0.5701], ["N", 0.9984, 0.8268, 0.5688], ["N", 0.9953, 0.3231, 0.5707], ["Ga", 0.1652, 0.6646, 0.5297], ["Ga", 0.3321, 1.0, 0.5287], ["Ga", 0.1667, 0.168, 0.53], ["Ga", 0.3333, 0.4998, 0.5295], ["Ga", 0.4998, 0.8332, 0.5287], ["Ga", 0.4997, 0.3328, 0.529], ["Ga", 0.6681, 0.666, 0.5294], ["Ga", 0.834, 0.0002, 0.5293], ["Ga", 0.6683, 0.1671, 0.5294], ["Ga", 0.833, 0.4997, 0.5295], ["Ga", 0.9992, 0.8321, 0.529], ["Ga", 0.9995, 0.3314, 0.53], ["N", 0.0, 0.5, 0.5159], ["N", 0.1667, 0.8333, 0.5159], ["N", 0.0, 0.0, 0.5159], ["N", 0.1667, 0.3333, 0.5159], ["N", 0.3333, 0.6667, 0.5159], ["N", 0.3333, 0.1667, 0.5159], ["N", 0.5, 0.5, 0.5159], ["N", 0.6667, 0.8333, 0.5159], ["N", 0.5, 0.0, 0.5159], ["N", 0.6667, 0.3333, 0.5159], ["N", 0.8333, 0.6667, 0.5159], ["N", 0.8333, 0.1667, 0.5159], ["Ga", 0.0, 0.5, 0.4753], ["Ga", 0.1667, 0.8333, 0.4753], ["Ga", 0.0, 0.0, 0.4753], ["Ga", 0.1667, 0.3333, 0.4753], ["Ga", 0.3333, 0.6667, 0.4753], ["Ga", 0.3333, 0.1667, 0.4753], ["Ga", 0.5, 0.5, 0.4753], ["Ga", 0.6667, 0.8333, 0.4753], ["Ga", 0.5, 0.0, 0.4753], ["Ga", 0.6667, 0.3333, 0.4753], ["Ga", 0.8333, 0.6667, 0.4753], ["Ga", 0.8333, 0.1667, 0.4753], ["N", 0.1667, 0.6667, 0.462], ["N", 0.3333, 1.0, 0.462], ["N", 0.1667, 0.1667, 0.462], ["N", 0.3333, 0.5, 0.462], ["N", 0.5, 0.8333, 0.462], ["N", 0.5, 0.3333, 0.462], ["N", 0.6667, 0.6667, 0.462], ["N", 0.8333, 1.0, 0.462], ["N", 0.6667, 0.1667, 0.462], ["N", 0.8333, 0.5, 0.462], ["N", 0.0, 0.8333, 0.462], ["N", 1.0, 0.3333, 0.462], ["Ga", 0.1667, 0.6667, 0.4213], ["Ga", 0.3333, 1.0, 0.4213], ["Ga", 0.1667, 0.1667, 0.4213], ["Ga", 0.3333, 0.5, 0.4213], ["Ga", 0.5, 0.8333, 0.4213], ["Ga", 0.5, 0.3333, 0.4213], ["Ga", 0.6667, 0.6667, 0.4213], ["Ga", 0.8333, 1.0, 0.4213], ["Ga", 0.6667, 0.1667, 0.4213], ["Ga", 0.8333, 0.5, 0.4213], ["Ga", 0.0, 0.8333, 0.4213], ["Ga", 1.0, 0.3333, 0.4213], ["N", 0.0, 0.5, 0.408], ["N", 0.1667, 0.8333, 0.408], ["N", 0.0, 0.0, 0.408], ["N", 0.1667, 0.3333, 0.408], ["N", 0.3333, 0.6667, 0.408], ["N", 0.3333, 0.1667, 0.408], ["N", 0.5, 0.5, 0.408], ["N", 0.6667, 0.8333, 0.408], ["N", 0.5, 0.0, 0.408], ["N", 0.6667, 0.3333, 0.408], ["N", 0.8333, 0.6667, 0.408], ["N", 0.8333, 0.1667, 0.408], ["Ga", 0.0, 0.5, 0.3673], ["Ga", 0.1667, 0.8333, 0.3673], ["Ga", 0.0, 0.0, 0.3673], ["Ga", 0.1667, 0.3333, 0.3673], ["Ga", 0.3333, 0.6667, 0.3673], ["Ga", 0.3333, 0.1667, 0.3673], ["Ga", 0.5, 0.5, 0.3673], ["Ga", 0.6667, 0.8333, 0.3673], ["Ga", 0.5, 0.0, 0.3673], ["Ga", 0.6667, 0.3333, 0.3673], ["Ga", 0.8333, 0.6667, 0.3673], ["Ga", 0.8333, 0.1667, 0.3673], ["N", 0.1667, 0.6667, 0.354], ["N", 0.3333, 1.0, 0.354], ["N", 0.1667, 0.1667, 0.354], ["N", 0.3333, 0.5, 0.354], ["N", 0.5, 0.8333, 0.354], ["N", 0.5, 0.3333, 0.354], ["N", 0.6667, 0.6667, 0.354], ["N", 0.8333, 1.0, 0.354], ["N", 0.6667, 0.1667, 0.354], ["N", 0.8333, 0.5, 0.354], ["N", 0.0, 0.8333, 0.354], ["N", 1.0, 0.3333, 0.354], ["H", 0.3333, 1.0, 0.3328], ["H", 0.1667, 0.1667, 0.3328], ["H", 0.3333, 0.5, 0.3328], ["H", 0.5, 0.8333, 0.3328], ["H", 0.6667, 0.6667, 0.3328], ["H", 0.6667, 0.1667, 0.3328], ["H", 0.8333, 0.5, 0.3328], ["H", 0.0, 0.8333, 0.3328], ["H", 1.0, 0.3333, 0.3328], ["Ga", 0.0031, 0.5051, 0.0011], ["Ga", 0.1678, 0.8336, 0.9995], ["Ga", 0.9966, 0.9983, 0.9987], ["Ga", 0.1696, 0.3341, 0.0057], ["Ga", 0.3301, 0.6647, 0.0005], ["Ga", 0.336, 0.1703, 0.9968], ["Ga", 0.4995, 0.4989, 0.998], ["Ga", 0.6653, 0.8335, 0.0063], ["Ga", 0.5003, 0.0042, 0.9977], ["Ga", 0.6742, 0.3342, 0.0009], ["Ga", 0.8347, 0.6659, 0.9993], ["Ga", 0.8303, 0.1652, 0.9999], ["N", 0.1674, 0.6682, 0.0151], ["N", 0.3335, 0.0042, 0.012], ["N", 0.1657, 0.1646, 0.0127], ["N", 0.335, 0.5007, 0.0142], ["N", 0.4977, 0.8341, 0.0126], ["N", 0.5047, 0.3347, 0.0121], ["N", 0.6641, 0.6655, 0.0128], ["N", 0.8323, 0.0004, 0.0142], ["N", 0.667, 0.1643, 0.0143], ["N", 0.837, 0.5018, 0.0147], ["N", 0.0004, 0.8355, 0.0125], ["N", 1.0, 0.3331, 0.0122], ["Ga", 0.1664, 0.6672, 0.0545], ["Ga", 0.3335, 0.0009, 0.0528], ["Ga", 0.1671, 0.1646, 0.0539], ["Ga", 0.3352, 0.5016, 0.0546], ["Ga", 0.4983, 0.8342, 0.0541], ["Ga", 0.5005, 0.333, 0.053], ["Ga", 0.6665, 0.6647, 0.0541], ["Ga", 0.8347, 0.0013, 0.0547], ["Ga", 0.6661, 0.166, 0.054], ["Ga", 0.8337, 0.5002, 0.0543], ["Ga", 0.0003, 0.8332, 0.0532], ["Ga", 0.9987, 0.3336, 0.0542], ["N", 0.0, 0.5, 0.0673], ["N", 0.1667, 0.8333, 0.0673], ["N", 0.0, 0.0, 0.0673], ["N", 0.1667, 0.3333, 0.0673], ["N", 0.3333, 0.6667, 0.0673], ["N", 0.3333, 0.1667, 0.0673], ["N", 0.5, 0.5, 0.0673], ["N", 0.6667, 0.8333, 0.0673], ["N", 0.5, 0.0, 0.0673], ["N", 0.6667, 0.3333, 0.0673], ["N", 0.8333, 0.6667, 0.0673], ["N", 0.8333, 0.1667, 0.0673], ["Ga", 0.0, 0.5, 0.108], ["Ga", 0.1667, 0.8333, 0.108], ["Ga", 0.0, 0.0, 0.108], ["Ga", 0.1667, 0.3333, 0.108], ["Ga", 0.3333, 0.6667, 0.108], ["Ga", 0.3333, 0.1667, 0.108], ["Ga", 0.5, 0.5, 0.108], ["Ga", 0.6667, 0.8333, 0.108], ["Ga", 0.5, 0.0, 0.108], ["Ga", 0.6667, 0.3333, 0.108], ["Ga", 0.8333, 0.6667, 0.108], ["Ga", 0.8333, 0.1667, 0.108], ["N", 0.1667, 0.6667, 0.1213], ["N", 0.3333, 1.0, 0.1213], ["N", 0.1667, 0.1667, 0.1213], ["N", 0.3333, 0.5, 0.1213], ["N", 0.5, 0.8333, 0.1213], ["N", 0.5, 0.3333, 0.1213], ["N", 0.6667, 0.6667, 0.1213], ["N", 0.8333, 1.0, 0.1213], ["N", 0.6667, 0.1667, 0.1213], ["N", 0.8333, 0.5, 0.1213], ["N", 0.0, 0.8333, 0.1213], ["N", 1.0, 0.3333, 0.1213], ["Ga", 0.1667, 0.6667, 0.162], ["Ga", 0.3333, 1.0, 0.162], ["Ga", 0.1667, 0.1667, 0.162], ["Ga", 0.3333, 0.5, 0.162], ["Ga", 0.5, 0.8333, 0.162], ["Ga", 0.5, 0.3333, 0.162], ["Ga", 0.6667, 0.6667, 0.162], ["Ga", 0.8333, 1.0, 0.162], ["Ga", 0.6667, 0.1667, 0.162], ["Ga", 0.8333, 0.5, 0.162], ["Ga", 0.0, 0.8333, 0.162], ["Ga", 1.0, 0.3333, 0.162], ["N", 0.0, 0.5, 0.1753], ["N", 0.1667, 0.8333, 0.1753], ["N", 0.0, 0.0, 0.1753], ["N", 0.1667, 0.3333, 0.1753], ["N", 0.3333, 0.6667, 0.1753], ["N", 0.3333, 0.1667, 0.1753], ["N", 0.5, 0.5, 0.1753], ["N", 0.6667, 0.8333, 0.1753], ["N", 0.5, 0.0, 0.1753], ["N", 0.6667, 0.3333, 0.1753], ["N", 0.8333, 0.6667, 0.1753], ["N", 0.8333, 0.1667, 0.1753], ["Ga", 0.0, 0.5, 0.216], ["Ga", 0.1667, 0.8333, 0.216], ["Ga", 0.0, 0.0, 0.216], ["Ga", 0.1667, 0.3333, 0.216], ["Ga", 0.3333, 0.6667, 0.216], ["Ga", 0.3333, 0.1667, 0.216], ["Ga", 0.5, 0.5, 0.216], ["Ga", 0.6667, 0.8333, 0.216], ["Ga", 0.5, 0.0, 0.216], ["Ga", 0.6667, 0.3333, 0.216], ["Ga", 0.8333, 0.6667, 0.216], ["Ga", 0.8333, 0.1667, 0.216], ["N", 0.1667, 0.6667, 0.2293], ["N", 0.3333, 1.0, 0.2293], ["N", 0.1667, 0.1667, 0.2293], ["N", 0.3333, 0.5, 0.2293], ["N", 0.5, 0.8333, 0.2293], ["N", 0.5, 0.3333, 0.2293], ["N", 0.6667, 0.6667, 0.2293], ["N", 0.8333, 1.0, 0.2293], ["N", 0.6667, 0.1667, 0.2293], ["N", 0.8333, 0.5, 0.2293], ["N", 0.0, 0.8333, 0.2293], ["N", 1.0, 0.3333, 0.2293], ["H", 0.3333, 1.0, 0.2505], ["H", 0.1667, 0.1667, 0.2505], ["H", 0.3333, 0.5, 0.2505], ["H", 0.5, 0.8333, 0.2505], ["H", 0.6667, 0.6667, 0.2505], ["H", 0.6667, 0.1667, 0.2505], ["H", 0.8333, 0.5, 0.2505], ["H", 0.0, 0.8333, 0.2505], ["H", 1.0, 0.3333, 0.2505], ["O", 0.0631, 0.6917, 0.8265], ["O", 0.6581, 0.5837, 0.901], ["O", 0.4069, 0.5005, 0.735], ["Ga", 0.9227, 0.8398, 0.7584], ["Ga", 0.63, 0.107, 0.6741], ["O", 0.4787, 0.6976, 0.8986], ["O", 0.0006, 0.4896, 0.7836], ["O", 0.7324, 0.762, 0.7561], ["O", 0.5731, 0.3374, 0.8809], ["O", 0.6496, 0.2007, 0.8509], ["Si", 0.1775, 0.6729, 0.9506], ["Ga", 0.0017, 0.9829, 0.6526], ["O", 0.8053, 0.0988, 0.6227], ["O", 0.0313, 0.9622, 0.6174], ["Si", 0.7783, 0.0655, 0.7239], ["Ga", 0.7566, 0.3532, 0.7053], ["Si", 0.2954, 0.3726, 0.883], ["O", 0.7127, 0.9056, 0.7145], ["Si", 0.0724, 0.2349, 0.6922], ["O", 0.1904, 0.4383, 0.8878], ["O", 0.3794, 0.9335, 0.8236], ["O", 0.6541, 0.8172, 0.6187], ["O", 0.0055, 0.1784, 0.9215], ["O", 0.3551, 0.1745, 0.6207], ["Si", 0.564, 0.2853, 0.8495], ["Si", 0.6583, 0.441, 0.9059], ["Ga", 0.0229, 0.2509, 0.8879], ["O", 0.6973, 0.1778, 0.9079], ["O", 0.6763, 0.973, 0.8172], ["O", 0.2038, 0.2761, 0.7128], ["Si", 0.2557, 0.3734, 0.74], ["Si", 0.5726, 0.2074, 0.7651], ["Si", 0.329, 0.9304, 0.7556], ["O", 0.9287, 0.4058, 0.6206], ["Si", 0.0433, 0.7238, 0.6389], ["Ga", 0.8488, 0.5073, 0.948], ["O", 0.2961, 0.645, 0.9638], ["Si", 0.4184, 0.3471, 0.9427], ["O", 0.5031, 0.4964, 0.6197], ["O", 0.7604, 0.5273, 0.78], ["O", 0.6481, 0.3126, 0.7385], ["Ga", 0.4024, 0.5467, 0.8187], ["O", 0.2931, 0.6522, 0.7121], ["O", 0.4914, 0.1451, 0.6656], ["Si", 0.8903, 0.0613, 0.9417], ["O", 0.0934, 0.6873, 0.7091], ["O", 0.0706, 0.3845, 0.6838], ["Si", 0.2658, 0.7789, 0.702], ["O", 0.4776, 0.0203, 0.6191], ["O", 0.0014, 0.7797, 0.7838], ["O", 0.7527, 0.9403, 0.9265], ["O", 0.0934, 0.1588, 0.6664], ["O", 0.1701, 0.1356, 0.8103], ["O", 0.2409, 0.0077, 0.7615], ["O", 0.2365, 0.2947, 0.7691], ["Ga", 0.4351, 0.591, 0.7022], ["O", 0.6511, 0.4181, 0.8296], ["O", 0.7441, 0.331, 0.966], ["O", 0.7811, 0.0766, 0.7565], ["Ga", 0.8051, 0.4364, 0.6445], ["Ga", 0.7224, 0.8362, 0.8295], ["O", 0.9622, 0.0013, 0.9623], ["Si", 0.0109, 0.0803, 0.7979], ["O", 0.4132, 0.4708, 0.8598], ["Ga", 0.0944, 0.5087, 0.7162], ["O", 0.8931, 0.794, 0.7182], ["O", 0.3472, 0.5385, 0.6701], ["O", 0.8244, 0.141, 0.9614], ["Ga", 0.6474, 0.8703, 0.8967], ["O", 0.1787, 0.6654, 0.9175], ["Ga", 0.9693, 0.799, 0.8221], ["O", 0.1747, 0.2204, 0.87], ["O", 0.347, 0.353, 0.9128], ["O", 0.5179, 0.7231, 0.8336], ["O", 0.2605, 0.7775, 0.7701], ["O", 0.4013, 0.1922, 0.8426], ["O", 0.3355, 0.9111, 0.7222], ["O", 0.8885, 0.6333, 0.6224], ["Ga", 0.0992, 0.6812, 0.7889], ["O", 0.4789, 0.2565, 0.7815], ["O", 0.3135, 0.7542, 0.8635], ["O", 0.6021, 0.9742, 0.8729], ["Ga", 0.0769, 0.4462, 0.646], ["Si", 0.4844, 0.1671, 0.6329], ["Ga", 0.2234, 0.8269, 0.844], ["Ga", 0.2171, 0.1098, 0.8463], ["O", 0.9333, 0.1524, 0.7106], ["O", 0.7157, 0.25, 0.7846], ["O", 0.6808, 0.1237, 0.7105], ["O", 0.021, 0.8165, 0.6638], ["O", 0.6371, 0.3075, 0.6222], ["O", 0.8064, 0.6287, 0.9633], ["Si", 0.709, 0.1467, 0.8759], ["Ga", 0.3812, 0.5347, 0.6347], ["O", 0.723, 0.8087, 0.8684], ["O", 0.5647, 0.3577, 0.9334], ["O", 0.1377, 0.4225, 0.7462], ["O", 0.9671, 0.2042, 0.7992], ["O", 0.0003, 0.024, 0.7671], ["Si", 0.7264, 0.7712, 0.7224], ["Ga", 0.2928, 0.1709, 0.7788], ["O", 0.3612, 0.6912, 0.6209], ["O", 0.1786, 0.8127, 0.6199], ["O", 0.8146, 0.4709, 0.9116], ["O", 0.7991, 0.5185, 0.6821], ["Ga", 0.4942, 0.8822, 0.839], ["Ga", 0.7607, 0.1112, 0.7916], ["Ga", 0.9383, 0.692, 0.6937], ["O", 0.4493, 0.4797, 0.9619], ["O", 0.5945, 0.9425, 0.6573], ["Ga", 0.8305, 0.4258, 0.7648], ["O", 0.5231, 0.5193, 0.7993], ["O", 0.8236, 0.9303, 0.6616], ["O", 0.5207, 0.0265, 0.9608], ["Ga", 0.1008, 0.3921, 0.7854], ["O", 0.3251, 0.2049, 0.9602], ["O", 0.0222, 0.5354, 0.962], ["Ga", 0.6729, 0.1655, 0.945], ["Si", 0.6707, 0.5306, 0.8058], ["Si", 0.7289, 0.9491, 0.639], ["O", 0.2264, 0.4921, 0.8117], ["O", 0.7688, 0.6881, 0.822], ["Ga", 0.4063, 0.8512, 0.6402], ["O", 0.777, 0.2912, 0.67], ["O", 0.3108, 0.8328, 0.6712], ["O", 0.6215, 0.6532, 0.7019], ["O", 0.8694, 0.1921, 0.8678], ["O", 0.4945, 0.0388, 0.7629], ["Ga", 0.2907, 0.6465, 0.8935], ["O", 0.9094, 0.4369, 0.7292], ["O", 0.9178, 0.951, 0.8197], ["Ga", 0.5709, 0.6273, 0.8753], ["O", 0.1884, 0.4095, 0.6225], ["O", 0.0571, 0.6013, 0.6555], ["O", 0.1177, 0.9188, 0.8497], ["O", 0.1775, 0.8093, 0.9626]]}, "structure_after_r2scan": {"lattice_angstrom": [[9.567, 5.524, 0.0], [-9.567, 5.524, 0.0], [0.0, 0.0, 48.107]], "sites_fractional": [["Ga", 0.9888, 0.4862, 0.5842], ["Ga", 0.1645, 0.8319, 0.5822], ["Ga", 0.0, 0.9975, 0.5829], ["Ga", 0.1677, 0.342, 0.585], ["Ga", 0.3335, 0.6704, 0.5826], ["Ga", 0.3296, 0.1673, 0.583], ["Ga", 0.5021, 0.4989, 0.5827], ["Ga", 0.6664, 0.8298, 0.5819], ["Ga", 0.4971, 0.0022, 0.5804], ["Ga", 0.662, 0.3306, 0.5824], ["Ga", 0.8386, 0.6655, 0.5845], ["Ga", 0.8289, 0.1567, 0.5858], ["N", 0.1593, 0.6579, 0.5708], ["N", 0.3282, 0.999, 0.5689], ["N", 0.166, 0.1728, 0.5712], ["N", 0.3347, 0.5037, 0.5699], ["N", 0.4996, 0.8359, 0.5692], ["N", 0.4983, 0.3311, 0.5689], ["N", 0.6721, 0.6649, 0.5701], ["N", 0.8335, 0.9969, 0.5694], ["N", 0.6683, 0.1668, 0.5702], ["N", 0.8292, 0.4956, 0.5702], ["N", 0.9989, 0.8288, 0.569], ["N", 0.995, 0.3244, 0.5708], ["Ga", 0.1652, 0.6649, 0.5298], ["Ga", 0.332, 1.0, 0.5288], ["Ga", 0.1666, 0.1682, 0.5301], ["Ga", 0.3332, 0.5001, 0.5295], ["Ga", 0.5, 0.8335, 0.5289], ["Ga", 0.4998, 0.3331, 0.529], ["Ga", 0.6682, 0.6663, 0.5296], ["Ga", 0.8338, 0.0003, 0.5294], ["Ga", 0.6682, 0.1673, 0.5294], ["Ga", 0.833, 0.5, 0.5295], ["Ga", 0.9993, 0.8323, 0.5291], ["Ga", 0.9994, 0.3315, 0.5301], ["N", 0.0, 0.5, 0.5159], ["N", 0.1667, 0.8333, 0.5159], ["N", 0.0, 0.0, 0.5159], ["N", 0.1667, 0.3333, 0.5159], ["N", 0.3333, 0.6667, 0.5159], ["N", 0.3333, 0.1667, 0.5159], ["N", 0.5, 0.5, 0.5159], ["N", 0.6667, 0.8333, 0.5159], ["N", 0.5, 0.0, 0.5159], ["N", 0.6667, 0.3333, 0.5159], ["N", 0.8333, 0.6667, 0.5159], ["N", 0.8333, 0.1667, 0.5159], ["Ga", 0.0, 0.5, 0.4753], ["Ga", 0.1667, 0.8333, 0.4753], ["Ga", 0.0, 0.0, 0.4753], ["Ga", 0.1667, 0.3333, 0.4753], ["Ga", 0.3333, 0.6667, 0.4753], ["Ga", 0.3333, 0.1667, 0.4753], ["Ga", 0.5, 0.5, 0.4753], ["Ga", 0.6667, 0.8333, 0.4753], ["Ga", 0.5, 0.0, 0.4753], ["Ga", 0.6667, 0.3333, 0.4753], ["Ga", 0.8333, 0.6667, 0.4753], ["Ga", 0.8333, 0.1667, 0.4753], ["N", 0.1667, 0.6667, 0.462], ["N", 0.3333, 1.0, 0.462], ["N", 0.1667, 0.1667, 0.462], ["N", 0.3333, 0.5, 0.462], ["N", 0.5, 0.8333, 0.462], ["N", 0.5, 0.3333, 0.462], ["N", 0.6667, 0.6667, 0.462], ["N", 0.8333, 1.0, 0.462], ["N", 0.6667, 0.1667, 0.462], ["N", 0.8333, 0.5, 0.462], ["N", 0.0, 0.8333, 0.462], ["N", 1.0, 0.3333, 0.462], ["Ga", 0.1667, 0.6667, 0.4213], ["Ga", 0.3333, 1.0, 0.4213], ["Ga", 0.1667, 0.1667, 0.4213], ["Ga", 0.3333, 0.5, 0.4213], ["Ga", 0.5, 0.8333, 0.4213], ["Ga", 0.5, 0.3333, 0.4213], ["Ga", 0.6667, 0.6667, 0.4213], ["Ga", 0.8333, 1.0, 0.4213], ["Ga", 0.6667, 0.1667, 0.4213], ["Ga", 0.8333, 0.5, 0.4213], ["Ga", 0.0, 0.8333, 0.4213], ["Ga", 1.0, 0.3333, 0.4213], ["N", 0.0, 0.5, 0.408], ["N", 0.1667, 0.8333, 0.408], ["N", 0.0, 0.0, 0.408], ["N", 0.1667, 0.3333, 0.408], ["N", 0.3333, 0.6667, 0.408], ["N", 0.3333, 0.1667, 0.408], ["N", 0.5, 0.5, 0.408], ["N", 0.6667, 0.8333, 0.408], ["N", 0.5, 0.0, 0.408], ["N", 0.6667, 0.3333, 0.408], ["N", 0.8333, 0.6667, 0.408], ["N", 0.8333, 0.1667, 0.408], ["Ga", 0.0, 0.5, 0.3673], ["Ga", 0.1667, 0.8333, 0.3673], ["Ga", 0.0, 0.0, 0.3673], ["Ga", 0.1667, 0.3333, 0.3673], ["Ga", 0.3333, 0.6667, 0.3673], ["Ga", 0.3333, 0.1667, 0.3673], ["Ga", 0.5, 0.5, 0.3673], ["Ga", 0.6667, 0.8333, 0.3673], ["Ga", 0.5, 0.0, 0.3673], ["Ga", 0.6667, 0.3333, 0.3673], ["Ga", 0.8333, 0.6667, 0.3673], ["Ga", 0.8333, 0.1667, 0.3673], ["N", 0.1667, 0.6667, 0.354], ["N", 0.3333, 1.0, 0.354], ["N", 0.1667, 0.1667, 0.354], ["N", 0.3333, 0.5, 0.354], ["N", 0.5, 0.8333, 0.354], ["N", 0.5, 0.3333, 0.354], ["N", 0.6667, 0.6667, 0.354], ["N", 0.8333, 1.0, 0.354], ["N", 0.6667, 0.1667, 0.354], ["N", 0.8333, 0.5, 0.354], ["N", 0.0, 0.8333, 0.354], ["N", 1.0, 0.3333, 0.354], ["H", 0.3333, 1.0, 0.3328], ["H", 0.1667, 0.1667, 0.3328], ["H", 0.3333, 0.5, 0.3328], ["H", 0.5, 0.8333, 0.3328], ["H", 0.6667, 0.6667, 0.3328], ["H", 0.6667, 0.1667, 0.3328], ["H", 0.8333, 0.5, 0.3328], ["H", 0.0, 0.8333, 0.3328], ["H", 1.0, 0.3333, 0.3328], ["Ga", 0.0065, 0.5079, 0.0013], ["Ga", 0.17, 0.8369, 0.9997], ["Ga", 0.9993, 0.0021, 0.9983], ["Ga", 0.1717, 0.336, 0.0054], ["Ga", 0.3334, 0.6685, 0.0004], ["Ga", 0.3388, 0.1728, 0.9967], ["Ga", 0.5022, 0.5003, 0.998], ["Ga", 0.6676, 0.8358, 0.0059], ["Ga", 0.5026, 0.0078, 0.9977], ["Ga", 0.6774, 0.3378, 0.0012], ["Ga", 0.8375, 0.6698, 0.9996], ["Ga", 0.8324, 0.1673, 0.9999], ["N", 0.1704, 0.671, 0.0151], ["N", 0.3359, 0.0069, 0.0121], ["N", 0.1689, 0.1673, 0.0126], ["N", 0.3377, 0.5033, 0.0137], ["N", 0.5007, 0.8376, 0.0126], ["N", 0.5068, 0.3365, 0.0123], ["N", 0.6664, 0.6676, 0.0128], ["N", 0.8346, 0.0027, 0.014], ["N", 0.67, 0.1677, 0.0143], ["N", 0.8405, 0.5054, 0.0148], ["N", 0.003, 0.8396, 0.0126], ["N", 0.0024, 0.3354, 0.0123], ["Ga", 0.1668, 0.6676, 0.0545], ["Ga", 0.3338, 0.0013, 0.0528], ["Ga", 0.1674, 0.1649, 0.0538], ["Ga", 0.3353, 0.5018, 0.0544], ["Ga", 0.4986, 0.8347, 0.054], ["Ga", 0.5006, 0.333, 0.053], ["Ga", 0.6666, 0.665, 0.0541], ["Ga", 0.8349, 0.0015, 0.0546], ["Ga", 0.6663, 0.1663, 0.054], ["Ga", 0.834, 0.5006, 0.0544], ["Ga", 0.0007, 0.834, 0.0532], ["Ga", 0.999, 0.3338, 0.0542], ["N", 0.0, 0.5, 0.0673], ["N", 0.1667, 0.8333, 0.0673], ["N", 0.0, 0.0, 0.0673], ["N", 0.1667, 0.3333, 0.0673], ["N", 0.3333, 0.6667, 0.0673], ["N", 0.3333, 0.1667, 0.0673], ["N", 0.5, 0.5, 0.0673], ["N", 0.6667, 0.8333, 0.0673], ["N", 0.5, 0.0, 0.0673], ["N", 0.6667, 0.3333, 0.0673], ["N", 0.8333, 0.6667, 0.0673], ["N", 0.8333, 0.1667, 0.0673], ["Ga", 0.0, 0.5, 0.108], ["Ga", 0.1667, 0.8333, 0.108], ["Ga", 0.0, 0.0, 0.108], ["Ga", 0.1667, 0.3333, 0.108], ["Ga", 0.3333, 0.6667, 0.108], ["Ga", 0.3333, 0.1667, 0.108], ["Ga", 0.5, 0.5, 0.108], ["Ga", 0.6667, 0.8333, 0.108], ["Ga", 0.5, 0.0, 0.108], ["Ga", 0.6667, 0.3333, 0.108], ["Ga", 0.8333, 0.6667, 0.108], ["Ga", 0.8333, 0.1667, 0.108], ["N", 0.1667, 0.6667, 0.1213], ["N", 0.3333, 1.0, 0.1213], ["N", 0.1667, 0.1667, 0.1213], ["N", 0.3333, 0.5, 0.1213], ["N", 0.5, 0.8333, 0.1213], ["N", 0.5, 0.3333, 0.1213], ["N", 0.6667, 0.6667, 0.1213], ["N", 0.8333, 1.0, 0.1213], ["N", 0.6667, 0.1667, 0.1213], ["N", 0.8333, 0.5, 0.1213], ["N", 0.0, 0.8333, 0.1213], ["N", 1.0, 0.3333, 0.1213], ["Ga", 0.1667, 0.6667, 0.162], ["Ga", 0.3333, 1.0, 0.162], ["Ga", 0.1667, 0.1667, 0.162], ["Ga", 0.3333, 0.5, 0.162], ["Ga", 0.5, 0.8333, 0.162], ["Ga", 0.5, 0.3333, 0.162], ["Ga", 0.6667, 0.6667, 0.162], ["Ga", 0.8333, 1.0, 0.162], ["Ga", 0.6667, 0.1667, 0.162], ["Ga", 0.8333, 0.5, 0.162], ["Ga", 0.0, 0.8333, 0.162], ["Ga", 1.0, 0.3333, 0.162], ["N", 0.0, 0.5, 0.1753], ["N", 0.1667, 0.8333, 0.1753], ["N", 0.0, 0.0, 0.1753], ["N", 0.1667, 0.3333, 0.1753], ["N", 0.3333, 0.6667, 0.1753], ["N", 0.3333, 0.1667, 0.1753], ["N", 0.5, 0.5, 0.1753], ["N", 0.6667, 0.8333, 0.1753], ["N", 0.5, 0.0, 0.1753], ["N", 0.6667, 0.3333, 0.1753], ["N", 0.8333, 0.6667, 0.1753], ["N", 0.8333, 0.1667, 0.1753], ["Ga", 0.0, 0.5, 0.216], ["Ga", 0.1667, 0.8333, 0.216], ["Ga", 0.0, 0.0, 0.216], ["Ga", 0.1667, 0.3333, 0.216], ["Ga", 0.3333, 0.6667, 0.216], ["Ga", 0.3333, 0.1667, 0.216], ["Ga", 0.5, 0.5, 0.216], ["Ga", 0.6667, 0.8333, 0.216], ["Ga", 0.5, 0.0, 0.216], ["Ga", 0.6667, 0.3333, 0.216], ["Ga", 0.8333, 0.6667, 0.216], ["Ga", 0.8333, 0.1667, 0.216], ["N", 0.1667, 0.6667, 0.2293], ["N", 0.3333, 1.0, 0.2293], ["N", 0.1667, 0.1667, 0.2293], ["N", 0.3333, 0.5, 0.2293], ["N", 0.5, 0.8333, 0.2293], ["N", 0.5, 0.3333, 0.2293], ["N", 0.6667, 0.6667, 0.2293], ["N", 0.8333, 1.0, 0.2293], ["N", 0.6667, 0.1667, 0.2293], ["N", 0.8333, 0.5, 0.2293], ["N", 0.0, 0.8333, 0.2293], ["N", 1.0, 0.3333, 0.2293], ["H", 0.3333, 1.0, 0.2505], ["H", 0.1667, 0.1667, 0.2505], ["H", 0.3333, 0.5, 0.2505], ["H", 0.5, 0.8333, 0.2505], ["H", 0.6667, 0.6667, 0.2505], ["H", 0.6667, 0.1667, 0.2505], ["H", 0.8333, 0.5, 0.2505], ["H", 0.0, 0.8333, 0.2505], ["H", 1.0, 0.3333, 0.2505], ["O", 0.0697, 0.7062, 0.8282], ["O", 0.6623, 0.6004, 0.9091], ["O", 0.4038, 0.5076, 0.7358], ["Ga", 0.9218, 0.8462, 0.7602], ["Ga", 0.6299, 0.1121, 0.6745], ["O", 0.4841, 0.7109, 0.9003], ["O", 0.0041, 0.5021, 0.7845], ["O", 0.7319, 0.7725, 0.7582], ["O", 0.6104, 0.4, 0.8773], ["O", 0.6503, 0.2157, 0.8529], ["Si", 0.1849, 0.6822, 0.9506], ["Ga", 0.9979, 0.9872, 0.6534], ["O", 0.8007, 0.1012, 0.6227], ["O", 0.0185, 0.9602, 0.6181], ["Si", 0.779, 0.0752, 0.7244], ["Ga", 0.7555, 0.3581, 0.7059], ["Si", 0.3011, 0.3867, 0.8834], ["O", 0.7087, 0.9125, 0.7169], ["Si", 0.0716, 0.241, 0.6922], ["O", 0.1986, 0.4544, 0.8888], ["O", 0.3842, 0.9551, 0.8248], ["O", 0.6545, 0.8208, 0.6193], ["O", 0.0119, 0.1991, 0.9222], ["O", 0.355, 0.177, 0.6206], ["Si", 0.5769, 0.3101, 0.8492], ["Si", 0.6724, 0.4606, 0.9074], ["Ga", 0.0301, 0.2691, 0.8882], ["O", 0.6986, 0.1908, 0.9083], ["O", 0.686, 0.9914, 0.8178], ["O", 0.2002, 0.2822, 0.7134], ["Si", 0.2532, 0.3793, 0.7408], ["Si", 0.5753, 0.2165, 0.7658], ["Si", 0.3329, 0.9389, 0.7564], ["O", 0.9286, 0.4099, 0.6208], ["Si", 0.0384, 0.7274, 0.6395], ["Ga", 0.8616, 0.5182, 0.9487], ["O", 0.3075, 0.6595, 0.9634], ["Si", 0.426, 0.3488, 0.9419], ["O", 0.5, 0.4987, 0.6199], ["O", 0.7659, 0.5459, 0.7781], ["O", 0.6469, 0.3199, 0.7389], ["Ga", 0.4092, 0.5621, 0.8197], ["O", 0.2889, 0.6556, 0.7118], ["O", 0.4915, 0.1499, 0.6657], ["Si", 0.8971, 0.0758, 0.9415], ["O", 0.0911, 0.6949, 0.7096], ["O", 0.0697, 0.3903, 0.684], ["Si", 0.2632, 0.7844, 0.7026], ["O", 0.4762, 0.0236, 0.6192], ["O", 0.008, 0.7942, 0.7855], ["O", 0.7652, 0.9556, 0.925], ["O", 0.0937, 0.1651, 0.6664], ["O", 0.1749, 0.144, 0.8112], ["O", 0.2446, 0.0173, 0.7611], ["O", 0.2368, 0.3007, 0.7696], ["Ga", 0.4341, 0.597, 0.7029], ["O", 0.662, 0.4233, 0.8256], ["O", 0.7476, 0.3418, 0.966], ["O", 0.7948, 0.1029, 0.7567], ["Ga", 0.8056, 0.4412, 0.6451], ["Ga", 0.7222, 0.8438, 0.8298], ["O", 0.9709, 0.0176, 0.962], ["Si", 0.0145, 0.0901, 0.7995], ["O", 0.4224, 0.4911, 0.8614], ["Ga", 0.0926, 0.5138, 0.7167], ["O", 0.8898, 0.7988, 0.7199], ["O", 0.3492, 0.542, 0.6706], ["O", 0.8243, 0.1479, 0.9614], ["Ga", 0.6517, 0.8816, 0.8963], ["O", 0.1832, 0.6765, 0.9176], ["Ga", 0.9739, 0.8116, 0.8239], ["O", 0.1782, 0.2374, 0.8699], ["O", 0.3534, 0.3608, 0.9126], ["O", 0.5209, 0.7442, 0.8306], ["O", 0.2645, 0.7882, 0.7718], ["O", 0.4105, 0.2212, 0.8465], ["O", 0.3378, 0.9152, 0.7231], ["O", 0.8849, 0.6359, 0.6228], ["Ga", 0.1027, 0.6934, 0.7906], ["O", 0.4799, 0.2632, 0.7822], ["O", 0.3235, 0.7711, 0.8641], ["O", 0.6137, 0.9891, 0.8724], ["Ga", 0.0758, 0.451, 0.6462], ["Si", 0.4849, 0.1713, 0.633], ["Ga", 0.2303, 0.8431, 0.8456], ["Ga", 0.225, 0.1248, 0.8473], ["O", 0.9298, 0.1548, 0.7095], ["O", 0.7198, 0.263, 0.785], ["O", 0.6797, 0.1308, 0.7109], ["O", 0.015, 0.8194, 0.6644], ["O", 0.6375, 0.3115, 0.6223], ["O", 0.8228, 0.6431, 0.9632], ["Si", 0.715, 0.1611, 0.8764], ["Ga", 0.3803, 0.5395, 0.6351], ["O", 0.7189, 0.8075, 0.8686], ["O", 0.5652, 0.3481, 0.9307], ["O", 0.1359, 0.4289, 0.7472], ["O", 0.9733, 0.2161, 0.8006], ["O", 0.9996, 0.031, 0.7688], ["Si", 0.7244, 0.7787, 0.7245], ["Ga", 0.2942, 0.1781, 0.7791], ["O", 0.3601, 0.6963, 0.6214], ["O", 0.1739, 0.8152, 0.6203], ["O", 0.8275, 0.4871, 0.9124], ["O", 0.7965, 0.523, 0.6829], ["Ga", 0.5028, 0.9026, 0.838], ["Ga", 0.7697, 0.1276, 0.7921], ["Ga", 0.9337, 0.6971, 0.6948], ["O", 0.4657, 0.483, 0.9613], ["O", 0.5914, 0.9462, 0.6576], ["Ga", 0.8339, 0.4372, 0.7654], ["O", 0.5266, 0.5303, 0.8001], ["O", 0.8212, 0.9384, 0.6628], ["O", 0.5221, 0.0374, 0.961], ["Ga", 0.104, 0.4039, 0.7867], ["O", 0.3308, 0.2086, 0.9598], ["O", 0.0323, 0.5409, 0.9623], ["Ga", 0.6743, 0.1765, 0.9452], ["Si", 0.6767, 0.5443, 0.8046], ["Si", 0.7263, 0.953, 0.6396], ["O", 0.2309, 0.4993, 0.813], ["O", 0.7729, 0.6986, 0.822], ["Ga", 0.4027, 0.8555, 0.6409], ["O", 0.7775, 0.2967, 0.6704], ["O", 0.3068, 0.8385, 0.6717], ["O", 0.6209, 0.6615, 0.7036], ["O", 0.8766, 0.2125, 0.8683], ["O", 0.4985, 0.0476, 0.7635], ["Ga", 0.2982, 0.6614, 0.8937], ["O", 0.9091, 0.4426, 0.7296], ["O", 0.9211, 0.9624, 0.8217], ["Ga", 0.5789, 0.6305, 0.8805], ["O", 0.1877, 0.4152, 0.6224], ["O", 0.0513, 0.6037, 0.6559], ["O", 0.1254, 0.9351, 0.8511], ["O", 0.1804, 0.8159, 0.9628]]}, "definitions": "The barrier for holes is the channel's valence edge less the insulator's, and that for electrons is the insulator's conduction edge less the channel's. By our own rule, the glass's valence edge passes over one filled level for every 20 anions, which in oxides usually puts it 0.2 to 0.7 eV under the highest, and with nitrogen can put it further. Its conduction edge passes over up to as many empty levels that are spread over fewer than ten atoms.", "run_times": ["r²SCAN and HSE06 on the channel's crystal (4 atoms): 11 s on 16 vCPUs (Intel Xeon).", "melt, quench and vibrations of the glass with PET-MAD, 6 runs (116 atoms): 2,761 to 3,453 s each on 4 vCPUs (AMD EPYC).", "r²SCAN relaxation of the glass in the DFT code, 6 runs (116 atoms): 217 to 787 s each on 16 vCPUs (AMD EPYC, Intel Xeon).", "levels of the glass in the DFT code, once with HSE06 and twice with dielectric-dependent PBE0, 6 runs (116 atoms): 516 to 884 s each on 16 vCPUs (AMD EPYC, Intel Xeon).", "melt and quench of the insulator on the channel with PET-MAD, 10 runs (304 atoms): 851 to 1,774 s each on 16 vCPUs (AMD EPYC, Intel Xeon).", "r²SCAN relaxation of the stack in the DFT code, 10 runs (394 atoms): 406 to 622 s each on 16 vCPUs (AMD EPYC, Intel Xeon)."]}